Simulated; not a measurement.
{"step": "Ti(N(CH3)2)CpN* + H* → TiCpN* + HN(CH3)2*", "abbreviations": {"Cp": "cyclopentadienyl, C5H5"}, "face": "TiN(100)", "about": "Part of a network of reactions for the thermal atomic layer deposition of TiN on itself. The slab was cut from the crystal at rev-vdW-DF2's lattice (a = 4.230 Å), and is 6.4 Å thick, with its lowest 50% of atoms held and N and Ti outermost. In rev-vdW-DF2 it had the lowest surface energy of 6 endings with the film's own formula, of 6 low-index faces that aren't polar, each in its smallest cell. In rev-vdW-DF2's tests of this slab with Cl, CO and an adatom, a finer k-mesh than the energies' moved an energy of adsorption by up to 0.03 eV (1.4%), a wider cell (where the site was the same) by 0.010 eV (0.5%), and more held layers by 0.12 eV (6.2%), where the percentages are of those energies' mean size. Its low work function can bring the program's warning of density in the vacuum, but 7.5 Å more vacuum moved the energies of NH₃, NH₂ and Br by under 0.001 eV (0.1% of their binding). Vibrations are taken on a rigid slab, so by the reduced mass the stretch of a bond to one of its N, other than H's, can be a quarter or more too low.", "method": "Plane-wave PAW DFT in our DFT code. rev-vdW-DF2 made the structures and vibrations, from starts that learned potentials proposed, and r²SCAN+rVV10, optB88-vdW and RPBE are single points on those structures. optB88-vdW is close kin to rev-vdW-DF2, so their agreement shows little, and RPBE has no dispersion, so it binds large fragments too weakly. A star marks what is adsorbed. Each fragment is alone in its cell on a clean face, where a film that grows is crowded and rough. Energies are electronic, with no zero-point energy unless they say so. The slab is Ti60N60, with its lowest 60 atoms held, in a cell of 1.34 nm² by 25 Å, with a dipole correction. Its k-mesh is 2×2 shifted for structures and 2×2 shifted for energies, which are extrapolated from a Gaussian smearing of 0.2 eV. Each energy had a search for lower electronic states. rev-vdW-DF2's also tested for a magnet, and the other methods have spin only where it found one. Wavenumbers are with the slab held still, so by the reduced mass the stretch of a bond to one of its atoms is too low, by up to about half where that atom is much the lighter. Reactants and products are each at their lowest found, and apart, from runs that aren't among those timed here. Atoms count as bonded within 1.22 times the sum of their covalent radii plus 0.1 Å, and hollows of different stacking aren't told apart.", "search": "The learned potential PET-MAD began 18 scans and 40 guesses with the bonds half made, and refined the lowest. Another learned potential climbed from 32 copies of the lowest tops. DFT tried 2 of the lowest paths, and a lower one may exist. Moves between sites and conformers are taken to be faster than the step. One calculator jumped between all these structures, which is the likely cause of any warning on its trajectory's energy.", "known_errors": ["Against 15 barriers of small molecules on Ru, Rh, Ir and NiAl, derived from measurements (three are those of functionals that match molecular beams, one of them RPBE), the mean absolute error was 0.41 eV (46% of the mean size) in rev-vdW-DF2, 0.50 (55%) in r²SCAN+rVV10, 0.35 (39%) in optB88-vdW and 0.16 (18%) in RPBE. On average rev-vdW-DF2 put the 7 from the gas 0.56 eV (77%) too low, the 5 splittings on the surface 0.29 eV (31%) too low and the 3 recombinations 0.28 eV (22%) too high. In rev-vdW-DF2, 29 differences between them of over 0.2 eV (0.87 on average) were 58% off, and 86% had the right sign. So rev-vdW-DF2 missed our pass mark (0.2 eV and 25%, with differences under 50% off and 85% right in sign). RPBE met it. Trends between faces are barely tested. No measured case had a halogen, a precursor or a large ligand, or was on Mo or a silicide.", "In all 26 whole reactions that were checked against tabulated enthalpies (of metal halides, carbonyls and RuO₄), all four methods put the way from the gaseous precursor to the film too far uphill, by a mean 1.6 to 1.9 eV a molecule (47% to 57% of the mean size). Their spread doesn't show this error, and how it's shared among the steps is unknown.", "A random 162 steps were searched again on PET-MAD alone, about three times as hard and from another seed. In rev-vdW-DF2 its top was over 0.1 eV lower (about 14% of a typical barrier) in 24, and that much higher in 11. Only 10 of the lower ones were converged saddles that lead to the products, and those were at most 0.5 eV lower.", "As a test of the program alone, VASP made r²SCAN+rVV10 single points on the same structures for 1099 steps of smaller fragments without spin. Its barriers differed from our DFT code's by a mean 0.004 eV (0.6% of their mean size), and by at most 0.03."], "outcome": "The top is a saddle that was converged on DFT's forces, with a negative curvature along its mode. DFT relaxations from its two sides gave the structures before and after it. Those could stop at 0.05 eV/Å, so either may be a shelf and no true minimum. It's the highest point of a path of several stages, not all of which DFT followed.", "top_above_the_reactants_eV": {"rev-vdW-DF2": 1.4, "r²SCAN+rVV10": 1.57, "optB88-vdW": 1.47, "RPBE": 0.83, "range": "0.74 eV, 56% of their mean size (0.17 eV without RPBE)"}, "reaction_energy_eV": {"rev-vdW-DF2": 0.73, "r²SCAN+rVV10": 0.84, "optB88-vdW": 0.82, "RPBE": 0.33, "range": "0.51 eV, 75% of their mean size (0.11 eV without RPBE)", "signs": "agree"}, "rates": {"about": "By transition-state theory, at kT/h over the highest in free energy of the top and the two sides, with no tunnelling, diffusion or count of equivalent paths. Where two fragments meet, a constant is per site, and is to be multiplied by both coverages. The adsorbate's atoms vibrate harmonically on a rigid slab, with imaginary modes and those under 50 cm⁻¹ raised to that, which understates the entropy of what is loosely bound.", "°C": [200, 300, 400], "forward": {"rev-vdW-DF2_zero_point_change_to_the_top_eV": 0.12, "rev-vdW-DF2_prefactor_over_the_top_at_300_°C_per_s": "6.0e+14", "log10_rate_constant_per_s": {"rev-vdW-DF2": [-1.5, 1.4, 3.5], "r²SCAN+rVV10": [-3.3, -0.1, 2.2], "optB88-vdW": [-2.2, 0.8, 2.9], "RPBE": [4.6, 6.5, 7.7], "range": [7.9, 6.6, 5.5], "range_without_RPBE": [1.8, 1.5, 1.3]}}, "backward": {"rev-vdW-DF2_zero_point_change_to_the_top_eV": -0.05, "rev-vdW-DF2_prefactor_over_the_top_at_300_°C_per_s": "2.1e+13", "log10_rate_constant_per_s": {"rev-vdW-DF2": [6.7, 7.9, 8.7], "r²SCAN+rVV10": [6.0, 7.4, 8.3], "optB88-vdW": [6.9, 8.1, 8.9], "RPBE": [8.5, 9.4, 10.0], "range": [2.5, 2.0, 1.7], "range_without_RPBE": [0.9, 0.7, 0.6]}}}, "in_rev-vdW-DF2": {"apart": {"Ti(N(CH3)2)CpN*": "Ti to 1 N and 4 Ti; N to 1 Ti (×2)", "H*": "H to 1 Ti", "TiCpN*": "Ti to 1 N and 4 Ti; N to 1 Ti", "HN(CH3)2*": "N to 1 Ti"}, "along_the_path": {"before": {"eV_against_the_top_on_the_structures_mesh": -0.79, "parting_Ti1–N6_Å": 2.32, "forming_N6–H22_Å": 1.04, "bonded": "Ti to 1 N and 4 Ti; N to 1 Ti"}, "top": {"eV_against_the_top_on_the_structures_mesh": 0.0, "parting_Ti1–N6_Å": 4.01, "forming_N6–H22_Å": 1.03, "bonded": "Ti to 1 N and 4 Ti; N to 1 Ti"}, "after": {"eV_against_the_top_on_the_structures_mesh": -0.89, "parting_Ti1–N6_Å": 4.81, "forming_N6–H22_Å": 1.03, "bonded": "Ti to 1 N and 4 Ti; N to 1 Ti (×2)"}}, "at_the_top": {"bonds_to_the_slab_Å": {"Ti1–N(s)": [2.0], "Ti1–Ti(s)": [2.75, 2.98, 3.14, 3.19], "N21–Ti(s)": [1.82]}, "own_bonds_Å": {"C2–N6": 1.46, "N6–C7": 1.46, "Ti1–C11": 2.45, "Ti1–C13": 2.42, "C11–C13": 1.43, "Ti1–C15": 2.4, "C13–C15": 1.42, "Ti1–C17": 2.4, "C15–C17": 1.42, "Ti1–C19": 2.42, "C11–C19": 1.43, "C17–C19": 1.42, "Ti1–N21": 1.79}, "bader_charge_e": -0.38, "bader_charges_e": {"Ti1": 1.5, "C2": 0.34, "N6": -0.96, "C7": 0.33, "C11": -0.23, "C13": -0.15, "C15": -0.14, "C17": -0.14, "C19": -0.16, "N21": -1.23}, "work_function_eV": {"clean": 3.18, "with_it": 3.39}, "d_band_centre_of_the_bonded_atoms_when_clean_eV": 0.79, "moment_of_the_cell_μB": 0.92, "largest_move_of_a_slab_atom_Å": 0.43, "wavenumbers_cm-1": "121i 46 51 62 72 81 89 99 113 123 154 197 200 217 257 265 303 377 382 597 599 612 738 750 762 769 781 825 828 862 863 918 991 993 997 1041 1051 1058 1110 1131 1148 1224 1238 1339 1351 1385 1406 1410 1416 1419 1421 1438 1450 1461 2858 2860 2960 2981 3017 3019 3049 3126 3135 3144 3150 3296", "structure_Å": "Ti1 0.00 0.00 2.05; C2 3.61 -2.27 3.75; H3 4.45 -2.37 4.47; H4 3.55 -3.20 3.16; H5 2.69 -2.17 4.33; N6 3.76 -1.13 2.85; C7 3.89 0.14 3.56; H8 4.70 0.14 4.32; H9 2.94 0.38 4.05; H10 4.08 0.95 2.83; C11 -1.27 -1.99 2.69; H12 -1.69 -2.79 2.08; C13 -1.97 -0.85 3.18; H14 -2.97 -0.54 2.89; C15 -1.15 -0.21 4.14; H16 -1.38 0.70 4.68; C17 0.07 -0.95 4.25; H18 0.91 -0.69 4.88; C19 0.00 -2.04 3.35; H20 0.76 -2.80 3.19; N21 1.02 1.46 2.07; H22 4.61 -1.30 2.30; Ti(s) -1.81 0.98 -0.10; Ti(s) 1.20 1.72 0.27; Ti(s) -1.05 -2.04 -0.10; Ti(s) 1.98 -1.28 -0.10; N(s) 0.07 -0.17 0.06"}}, "notes": ["Whatever has over nine atoms other than H is in a wider cell than the rest. Each energy is taken against its own cell's clean slab.", "The top's structure and vibrations were found without spin. Its single point has spin, which lowers it by 0.04 eV in rev-vdW-DF2."], "notes_on_the_results": {"doubts": ["The minimum just after the top lies 0.22 eV below the products apart, so the way back from there is that much higher."]}, "run_times": ["a search for a fragment's poses with the learned potential PET-MAD (141 atoms): 1,207 s on 16 vCPUs (AMD EPYC).", "a search for a step's saddles with the learned potential PET-MAD (142 atoms): 1,918 s on 16 vCPUs (Intel Xeon).", "rev-vdW-DF2 search for a saddle and its ends in our DFT code, with the learned potential PET-MAD choosing the steps, 2 runs (142 atoms): 957 to 1,359 s each on 16 vCPUs (AMD EPYC).", "rev-vdW-DF2 relaxation of a slab in our DFT code (120 atoms): 53 s on 16 vCPUs (AMD EPYC).", "rev-vdW-DF2 single point on a slab in our DFT code, with a search for lower electronic states, 4 runs (120 to 142 atoms): 85 to 949 s each on 16 vCPUs (AMD EPYC, Intel Xeon).", "r²SCAN+rVV10 single point on a slab in our DFT code, with a search for lower electronic states, 3 runs (120 to 142 atoms): 297 to 1,157 s each on 16 vCPUs (Intel Xeon).", "optB88-vdW single point on a slab in our DFT code, with a search for lower electronic states, 3 runs (120 to 142 atoms): 63 to 656 s each on 16 vCPUs (AMD EPYC).", "RPBE single point on a slab in our DFT code, with a search for lower electronic states, 3 runs (120 to 142 atoms): 45 to 958 s each on 16 vCPUs (AMD EPYC, Intel Xeon).", "searches for saddles and their ends with a learned potential, and not DFT (142 atoms): 24 s on one shared H100.", "rev-vdW-DF2 force constants of an adsorbate by finite differences in our DFT code, 8 runs (142 atoms): 776 to 1,908 s each on 16 vCPUs (AMD EPYC, Intel Xeon)."]}